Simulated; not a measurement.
{"formula": "W2Rh9Pt", "space_group": "P4/mmm", "property": "relaxed structure and formation energy", "method": {"name": "r²SCAN", "program": "dft", "known_error": "On alloys and other crystals with few anions or none in our tests, it missed measured formation enthalpies by 0.05 eV per atom and volumes by 1.5% on average. Its competing phases and elements may have used any of our builds. Put on one zero, their energies agreed within 0.13 meV per atom in nine of ten, but about one magnetic run in fifty ended in another state."}, "notes": ["A learned potential took the relaxation's first steps, and DFT finished it. No distortion of lower symmetry was looked for, except any that an order of spins or orbitals brings, so the crystal may be unstable against one.", "The values with spin–orbit coupling rest on a further run, with no atom moved. All the others leave it out.", "The hull is built from a list of measured and predicted phases of these elements, in the same method. Most of those were relaxed by a learned potential and then loosely by DFT, which in a few left the potential's cell as it was.", "In our tests the cohesive energies of 22 transition metals missed by 0.4 eV per atom on average, and a compound carries its elements' errors in proportion.", "The states at the Fermi level are averaged over about 0.1 eV.", "A label such as Rh1 counts that element's sites, in the structure's order.", "The formation energy is relative to bcc W, fcc Rh and fcc Pt.", "Our list of phases has no other structure of this formula, so none was compared."], "structure": {"cell": {"a": 3.84, "c": 11.492}, "sites": [["W", "2g", 0, 0, 0.3286], ["Rh", "1c", 0.5, 0.5, 0], ["Rh", "2e", 0, 0.5, 0.5], ["Rh", "2h", 0.5, 0.5, 0.3359], ["Rh", "4i", 0, 0.5, 0.1738], ["Pt", "1a", 0, 0, 0]], "relaxed_in": "r²SCAN", "before_relaxation": {"source": "a calculated one from the Alexandria database", "space_group": "P4/mmm", "cell": {"a": 3.877, "c": 11.597}, "sites": [["W", "2g", 0, 0, 0.3285], ["Rh", "1c", 0.5, 0.5, 0], ["Rh", "2e", 0, 0.5, 0.5], ["Rh", "2h", 0.5, 0.5, 0.3357], ["Rh", "4i", 0, 0.5, 0.1734], ["Pt", "1a", 0, 0, 0]]}}, "values": {"formation_energy_eV_per_atom": -0.202, "energy_above_hull_meV_per_atom": 17, "cohesive_energy_eV_per_atom": 6.08, "band_gap_eV": 0.0, "states_at_fermi_level_per_eV_per_atom": 0.79, "unenhanced_sommerfeld_coefficient_mJ_per_K2_per_mol_of_atoms": 1.86, "density_g_per_cm3": 14.59, "volume_Å3_per_atom": 14.12, "magnetic_order": "none", "formation_energy_with_spin_orbit_eV_per_atom": -0.197, "band_gap_with_spin_orbit_eV": 0.0, "states_at_fermi_level_with_spin_orbit_per_eV_per_atom": 0.8, "dimensions_of_bonding": 3, "is_polar": false, "nearest_neighbours_Å": {"W–Rh": 2.62, "Rh–Rh": 2.68, "Rh–Pt": 2.72}, "neighbours": {"W": "12 Rh (4 at 2.62, 4 at 2.72 and 4 at 2.75 Å) [cuboctahedron]", "Rh1": "4 Pt at 2.72 Å and 8 Rh at 2.77 Å [cuboctahedron]", "Rh2": "8 Rh (4 at 2.69 and 4 at 2.72 Å) and 4 W at 2.75 Å [cuboctahedron]", "Rh3": "8 Rh (4 at 2.68 and 4 at 2.69 Å) and 4 W at 2.72 Å [cuboctahedron]", "Rh4": "2 W at 2.62 Å, 8 Rh (2 at 2.68, 4 at 2.72 and 2 at 2.77 Å) and 2 Pt at 2.77 Å [cuboctahedron]", "Pt": "12 Rh (4 at 2.72 and 8 at 2.77 Å) [cuboctahedron]"}, "shortest_distances_of_other_pairs_Å": {"W–Pt": 3.78, "W–W": 3.84, "Pt–Pt": 3.84}, "lowest_mixture_of_other_formulas": [{"formula": "WRh5", "space_group": "Cmmm", "share_of_atoms": 0.5, "formation_energy_eV_per_atom": -0.202, "structure_is_from": "Alexandria"}, {"formula": "WRh5Pt2", "space_group": "I4/mmm", "share_of_atoms": 0.333, "formation_energy_eV_per_atom": -0.213, "structure_is_by_analogy": true}, {"formula": "WRh3", "space_group": "P6_3/mmc", "share_of_atoms": 0.167, "formation_energy_eV_per_atom": -0.28, "structure_is_from": "the Materials Project"}], "energy_above_that_mixture_meV_per_atom": 17}, "notes_on_the_results": {"notes": ["No lower state came from starting with parallel or opposed spins."]}, "run_times": {"relaxation_and_ground_state": ["The learned potential PET-MAD, first guess at the structure, which DFT may not use (12 atoms): 12 s on 4 vCPUs (AMD EPYC).", "r²SCAN single point, 11 runs (12 atoms): from 6 s (243 k-points, light settings) to 29 s (243 k-points, spin-polarised, light settings) on 4 vCPUs (AMD EPYC), summing to 2.9 min.", "r²SCAN single point, 2 runs (24 atoms, spin-polarised, light settings): 15 s (98 k-points) and 22 s (100 k-points) on 16 vCPUs (AMD EPYC).", "r²SCAN relaxation, 2 runs (12 atoms): 10 s (256 k-points, 5 steps) and 10 s (486 k-points, 4 steps) on 16 vCPUs (AMD EPYC).", "r²SCAN single point with band energies (12 atoms, 256 k-points, bands at 126 k-points): 12 s on 16 vCPUs (AMD EPYC).", "r²SCAN single point with density of states (12 atoms, 128 k-points, 1,024-point k-mesh for the density of states): 14 s on 4 vCPUs (AMD EPYC).", "r²SCAN+SOC single point with density of states (12 atoms, 128 k-points, 1,024-point k-mesh for the density of states): 30 s on 16 vCPUs (AMD EPYC).", "Together these used 40 vCPU-minutes."]}}